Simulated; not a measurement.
{"formula": "Ca2MgPt3Ga4", "space_group": "P-4m2", "property": "optical response and colour of a metal", "method": {"name": "r²SCAN", "program": "dft", "known_error": "In our tests on 21 metals, its reflectance near 633 nm missed the measured one by 4 percentage points in the median, but by 19 to 28 in copper, TiN and AuAl₂, and in an earlier test by 38 in VN."}, "notes": ["The spectrum is that of independent particles, without local fields or spin–orbit coupling. The free electrons' damping isn't calculated, but taken as 0.1 eV. The transitions between bands are smeared by 0.1 eV, and their lifetimes, which would smooth peaks and dips, are left out.", "A reflectance is a flat surface's at normal incidence, and the colour is that of its mirror reflection in daylight. They and ε are means over polarisations. The film is free-standing and has that mean ε, and the sunlight is AM1.5G. The sphere is far smaller than the wavelength, and a value for a range is a mean over photon energy.", "The lowest plasmon is taken as the first energy at which ε₁ rises through zero with an ε₂ under 2, or under 5 if that zero is sharp. The strongest peak of energy loss can lie far higher. Over 8 eV ε₁ often grazes zero, so the plasmon can be many eV wide, and another zero could have counted. Its energy hasn't been tested against measurement."], "structure": {"cell": {"a": 4.158, "c": 11.107}, "sites": [["Ca", "2g", 0, 0.5, 0.2601], ["Mg", "1a", 0, 0, 0], ["Pt", "1b", 0.5, 0.5, 0], ["Pt", "2g", 0, 0.5, 0.6312], ["Ga", "1c", 0.5, 0.5, 0.5], ["Ga", "1d", 0, 0, 0.5], ["Ga", "2g", 0, 0.5, 0.8542]], "relaxed_in": "r²SCAN", "starting_structure": "a calculated one from the Alexandria database"}, "values": {"unscreened_plasma_energy_of_free_electrons_eV": 5.03, "least_unscreened_plasma_energy_over_polarisations_eV": 3.39, "polarisation_of_plasmon_and_onset": "across c", "lowest_plasmon_eV": 13.59, "interband_onset_eV": null, "reflectance_percent": {"450 nm": 55, "550 nm": 68, "633 nm": 71, "650 nm": 71}, "permittivity_at_633_nm": {"ε1": -13, "ε2": 13}, "interband_ε2": {"0.5 eV": 100, "0.75 eV": 48, "1 eV": 34, "1.25 eV": 30, "1.5 eV": 20, "2 eV": 12, "3 eV": 5.5, "5 eV": 5.8}, "plasmonic_quality_−ε1/ε2_at_633_nm": 1.0, "colour_CIELAB": {"L*": 86, "a*": 0, "b*": 11, "C*": 11}, "sunlight_absorbed_by_an_opaque_piece_percent": 30, "daylight_through_a_10_nm_film_percent": 38, "width_of_hyperbolic_range_eV": 0.0, "absorption_of_a_small_sphere_in_water_um2_per_um3": {"400 to 700 nm": 30, "700 to 1350 nm": 4.2}, "mean_interband_ε2_from_800_to_2500_nm": 41}, "ground_state": {"method": "r²SCAN", "program": "dft", "energy_above_hull_meV_per_atom": 54, "magnetic_order": "none"}, "notes_on_the_results": {"notes": ["The free electrons' plasma energy is 5.03 eV (5.7 across c and 3.4 along c). The plasmon is given for light polarised across c, where the crystal conducts best. That polarisation's ε₁ first rises through zero at 4.45 eV, but with an ε₂ of 5.1 that is too damped to count as a plasmon. The lowest zero that is sharp, or has little loss, is the plasmon at 13.59 eV. By axis, the lowest plasmons are: none under 8 eV (a zero at 4.45 eV is too damped) across c and 3.17 eV along c.", "Up to 8 eV, the mean ε₂ of the transitions between bands has a local peak of 7.5 at 3.7 eV. For light polarised across c, the ε₂ of the transitions between bands is already over 1 at 0.3 eV, the lowest energy that is looked at, so no onset is given. A clear window, in which it stays under 1 just above the plasmon, is looked for only where the plasmon lies under 5 eV.", "At 633 nm, depending on the polarisation, it reflects 68% across c and 76% along c, a contrast of 8 points.", "Between 0.5 and 5 eV, a small sphere of it in water absorbs with its most prominent peak at 3.00 eV, where its cross-section for each volume is 59 μm² per μm³ and ε is −2.8 + 3.7i for the polarisation that absorbs most. By 5 eV that cross-section has risen further, to 76. The sphere's plasmon needs ε₁ near −3.5 and a small ε₂.", "From 6.42 eV to 7.40 eV, ε₁ is negative for one polarisation and positive for another, and that is the widest of several such stretches. But to count as hyperbolic it has to be larger in size than ε₂ in both, and no such range is 0.05 eV wide. Within that stretch it comes nearest at 6.92 eV, where ε is 0.44 + 4.1i across c and −0.58 + 3.4i along c."]}, "run_times": {"this_property": ["r²SCAN single point with independent-particle optics (10 atoms, 324 k-points, 162-point k-mesh for the optics, 154 bands, k·p interpolation between the k-points): 2.3 min on 4 vCPUs (AMD EPYC)."]}}